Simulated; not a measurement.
{"property": "core-level binding energies and their shifts (XPS)", "surface": "bare IrO₂(110)", "species": "The face's own top atoms, with nothing added.", "structure_from": "r²SCAN+rVV10 in our DFT code relaxed it.", "series": ["Core levels of the bare (110) faces of rutile oxides, changing the metal"], "slab": "The slab was cut from the bulk crystal, with 3 trilayers. The lowest is held at the bulk's places. Here its cell has 72 O and 36 Ir in all, on 1.20 nm². This thin slab shears by about 0.2 Å across its rows, which a thick one may not.", "definition": "A binding energy is the energy that takes one electron out of that atom's core shell, with the other electrons relaxed and the nuclei held, as in the main line of an X-ray photoelectron spectrum (XPS). It counts from the Fermi level. For a shift from a gas, the clean face's work function is added. A shift is this line less the other, so that a positive one is a higher binding energy. Its initial-state part is the change in the depth of the shell's Kohn–Sham level without a hole, and its final-state part is the rest, which is negative where the hole is better screened. Satellites, multiplets and vibrations are left out.", "method": "Plane-wave PAW DFT in VASP 6.6.1, in r²SCAN, RPBE and PBEsol, all on that one structure, with a cutoff of 450 eV, real-space projectors, Gaussian smearing of 0.15 eV, a Γ-centred 3×3 mesh, and the Coulomb kernel cut off across the vacuum. The PAW files are O and Ir. Each energy is the difference of two self-consistent total energies, with and without the hole (ΔSCF). The hole is spherical and has no spin, and the rest of the core is frozen. The runs have no spin. The electron goes to the Fermi level. Our own classical correction, for a charge and its mirror image with the calculated dipole, takes out the repulsion of the hole's periodic images. Charges are Bader's, from critic2, and count the hole's own. They're only a rough guide to a shift, since a hole makes its atom's basin swell, and the border between two atoms of one element moves easily. A bond here is a distance within about 0.4 Å of the sum of two covalent radii.", "scale": "The calculation gives only differences, so each functional is made to match one measured line of each element, which no shift depends on: O 1s at 539.9 eV in H2O gas (as given by Ozaki et al., 2016); Ir 4f7/2 at 60.8 eV from the Fermi level in iridium (as given by the X-Ray Data Booklet).", "known_errors": "Our lab check was on faces of metals, clean and with atoms or small molecules. r²SCAN missed 19 measured shifts of the substrate's own top atoms by 0.07 eV on average, or 20% of their mean size (RPBE by 0.06 eV and PBEsol by 0.06 eV), and by 0.1 at most, and had the right sign in 15 of the 15 of 0.2 eV or more. It missed 34 binding energies by 0.20 eV on average, or 0.05% (RPBE by 0.26 eV and PBEsol by 0.27 eV), and by 0.7 at most. In a change of those from one species or surface to another it missed by 0.29 eV, or 23% of the changes' mean size. That met our own marks. It had no case like this one, with such a species on this sort of substrate, so these values' errors may be larger. The scale of Ir is set in a metallic crystal, and carries over to other materials less well. On such scales r²SCAN's binding energies of gases were off from measurements by -0.1 to +0.1 eV for Sn, -1.2 to -0.3 eV for Ti, -1.1 to -0.3 eV for Cr, +0.3 to +0.4 eV for Fe and +0.2 to +0.9 eV for Co (at most 0.3%), and no other element was tested. A distance between such a line and another element's has that error too, and shifts between like compounds should be surer. On the molecules by which we chose the PAW files, r²SCAN's shifts differed on average from those of all-electron PySCF, whose whole core relaxes, by 0.03 eV for O (2%; 8 molecules; 0.05 eV in the final-state part alone). No all-electron calculation has tested the frozen core of Ir. In tests on Al, Cu or Ru, a line moved by 0.02 eV on average and 0.07 at most with the holes twice as far apart, at the same coverage (6 holes, in PBEsol); by 0.01 eV on average and 0.02 at most with a finer k-mesh (6 holes, in PBEsol); by 0.04 eV on average and 0.14 at most with a cutoff of 600 eV and exact projectors (6 holes, in r²SCAN). At the top of a tall species the holes' distance moved one by 0.11 eV. No thicker slab of a metal was tested. A line also depends on its structure: bonds 0.02 Å shorter moved one molecule's Hf 4f by 0.22 eV.", "substrate": {"about": "Its own lines are of a hole in a supercell of 216 atoms of the bulk crystal, at the slab's calculated lattice. The scales' crystals have lattices of their own, so even a pure metal's line can differ a little from the one that sets its scale.", "binding_energy_eV": {"Ir 4f7/2": {"r²SCAN": 61.88, "RPBE": 61.86, "PBEsol": 61.87}, "O 1s": {"r²SCAN": 530.08, "RPBE": 530.3, "PBEsol": 530.59}}, "clean_face's_work_function_eV": {"r²SCAN": 6.1, "RPBE": 5.78, "PBEsol": 5.98}}, "lines": [{"line": "O 1s", "atom": "O1", "which_is": "O bonded to 2 Ir", "atoms_like_it_with_itself": 6, "bond_lengths_ang": {"Ir": [1.96, 1.96]}, "height_over_the_clean_face's_outermost_heavy_atom_ang": 0.0, "binding_energy_eV": {"r²SCAN": 528.29, "RPBE": 528.53, "PBEsol": 528.77}, "shifts": [{"from": "the substrate's own line", "eV": {"r²SCAN": -1.79, "RPBE": -1.77, "PBEsol": -1.82}, "initial-state_part_in_r²SCAN_eV": -1.21, "final-state_part_in_r²SCAN_eV": -0.58}], "in_r²SCAN": {"bader_charge_without_and_with_the_hole_e": [-0.77, -0.61], "correction_for_the_hole's_images_already_included_eV": 0.0}}, {"line": "Ir 4f7/2", "atom": "Ir2", "which_is": "Ir bonded to 6 O", "atoms_like_it_with_itself": 6, "bond_lengths_ang": {"O": [1.95, 1.96, 1.96, 1.96, 2.0, 2.0]}, "height_over_the_clean_face's_outermost_heavy_atom_ang": -1.2, "binding_energy_eV": {"r²SCAN": 61.74, "RPBE": 61.71, "PBEsol": 61.71}, "shifts": [{"from": "the substrate's own line", "eV": {"r²SCAN": -0.14, "RPBE": -0.15, "PBEsol": -0.16}, "initial-state_part_in_r²SCAN_eV": 0.07, "final-state_part_in_r²SCAN_eV": -0.21}], "in_r²SCAN": {"bader_charge_without_and_with_the_hole_e": [1.81, 1.58], "correction_for_the_hole's_images_already_included_eV": 0.0}}, {"line": "O 1s", "atom": "O3", "which_is": "O bonded to 3 Ir", "atoms_like_it_with_itself": 12, "bond_lengths_ang": {"Ir": [1.95, 1.99, 2.0]}, "height_over_the_clean_face's_outermost_heavy_atom_ang": -1.1, "binding_energy_eV": {"r²SCAN": 530.04, "RPBE": 530.25, "PBEsol": 530.54}, "shifts": [{"from": "the substrate's own line", "eV": {"r²SCAN": -0.04, "RPBE": -0.05, "PBEsol": -0.06}, "initial-state_part_in_r²SCAN_eV": 0.04, "final-state_part_in_r²SCAN_eV": -0.08}], "in_r²SCAN": {"bader_charge_without_and_with_the_hole_e": [-0.87, -0.63], "range_of_the_like_atoms'_initial-state_shifts_from_this_one_eV": [0.0, 0.14], "correction_for_the_hole's_images_already_included_eV": 0.0}}, {"line": "Ir 4f7/2", "atom": "Ir4", "which_is": "Ir bonded to 5 O", "atoms_like_it_with_itself": 6, "bond_lengths_ang": {"O": [1.93, 1.99, 1.99, 2.0, 2.0]}, "height_over_the_clean_face's_outermost_heavy_atom_ang": -1.3, "binding_energy_eV": {"r²SCAN": 61.34, "RPBE": 61.24, "PBEsol": 61.24}, "shifts": [{"from": "the substrate's own line", "eV": {"r²SCAN": -0.54, "RPBE": -0.62, "PBEsol": -0.63}, "initial-state_part_in_r²SCAN_eV": -0.52, "final-state_part_in_r²SCAN_eV": -0.02}], "in_r²SCAN": {"bader_charge_without_and_with_the_hole_e": [1.54, 1.34], "correction_for_the_hole's_images_already_included_eV": 0.0}}, {"line": "O 1s", "atom": "O5", "which_is": "O bonded to 3 Ir", "atoms_like_it_with_itself": 6, "bond_lengths_ang": {"Ir": [1.95, 2.0, 2.0]}, "height_over_the_clean_face's_outermost_heavy_atom_ang": -2.4, "binding_energy_eV": {"r²SCAN": 529.68, "RPBE": 529.89, "PBEsol": 530.17}, "shifts": [{"from": "the substrate's own line", "eV": {"r²SCAN": -0.4, "RPBE": -0.42, "PBEsol": -0.43}, "initial-state_part_in_r²SCAN_eV": -0.31, "final-state_part_in_r²SCAN_eV": -0.09}], "in_r²SCAN": {"bader_charge_without_and_with_the_hole_e": [-0.88, -0.64], "correction_for_the_hole's_images_already_included_eV": 0.0}}, {"line": "O 1s", "atom": "O6", "which_is": "O bonded to 3 Ir", "atoms_like_it_with_itself": 6, "bond_lengths_ang": {"Ir": [1.92, 2.0, 2.0]}, "height_over_the_clean_face's_outermost_heavy_atom_ang": -3.2, "binding_energy_eV": {"r²SCAN": 530.64, "RPBE": 530.76, "PBEsol": 531.01}, "shifts": [{"from": "the substrate's own line", "eV": {"r²SCAN": 0.55, "RPBE": 0.45, "PBEsol": 0.42}, "initial-state_part_in_r²SCAN_eV": 0.47, "final-state_part_in_r²SCAN_eV": 0.08}], "in_r²SCAN": {"bader_charge_without_and_with_the_hole_e": [-0.82, -0.6], "correction_for_the_hole's_images_already_included_eV": 0.0}}], "agreement_of_the_functionals": {"shifts_whose_sign_they_agree_on": 5, "shifts_whose_sign_they_disagree_on": 0, "other_shifts_within_0.1_eV_of_zero_in_one_or_more": 1, "their_mean_span": "0.06 eV, or 10% of the shifts' mean size"}, "structure": {"about": "In Å, with z along the outward normal. The atoms with lines are numbered, and the slab's nearest atoms follow.", "cell_ang": [[11.395, 0.0, 0.0], [-4.374, 10.522, 0.0], [0.0, 0.0, 19.0]], "atoms": ["O1 0.00 0.00 0.00", "Ir2 1.30 -0.90 -1.16", "O3 -5.04 0.98 -1.12", "Ir4 -1.77 -2.66 -1.26", "O5 -0.01 -0.01 -2.39", "O6 -6.86 1.11 -3.16", "Ir -7.03 0.85 -1.26", "O -1.60 -2.40 -3.16", "Ir 0.05 0.08 -4.34", "Ir -3.96 2.61 -1.16", "O 0.22 -2.52 -1.11", "Ir -1.33 0.85 -1.16", "O 2.39 0.73 -1.20", "O 2.63 -1.75 0.00", "Ir -4.40 -0.90 -1.26", "O -1.13 -4.53 -1.20", "O -3.75 -2.78 -1.20", "Ir -5.64 0.08 -4.37", "Ir -8.27 1.83 -4.37", "O 2.62 -1.76 -2.39", "O -2.41 -0.77 -1.11", "O -6.38 -1.02 -1.20", "O -7.06 0.81 -5.59", "O -4.56 1.70 -4.44", "O -7.19 3.46 -4.44", "O -4.23 -0.64 -3.15", "O -7.67 2.74 -1.11", "O -0.24 2.48 -1.20", "O -5.26 3.51 0.00", "O -2.63 1.75 0.00"]}, "run_times": ["the ground state of a slab in VASP, in PBEsol and then RPBE and then r²SCAN (108 atoms): 2,648 s on 16 vCPUs (AMD EPYC).", "a core hole of a slab in VASP, in PBEsol and then RPBE and then r²SCAN, 6 runs (108 atoms): 1,794 to 3,333 s each on 16 vCPUs (AMD EPYC, Intel Xeon).", "the ground state of a crystal in VASP, in PBEsol and then RPBE and then r²SCAN (216 atoms): 11,312 s on 32 vCPUs (Intel Xeon).", "a core hole of a crystal in VASP, in PBEsol and then RPBE and then r²SCAN, 2 runs (216 atoms): 10,143 to 13,170 s each on 32 vCPUs (AMD EPYC, Intel Xeon)."]}